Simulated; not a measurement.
{"formula": "CaAg2PdF6", "space_group": "C2/m", "property": "band gap under pressure", "method": {"name": "r²SCAN, from cells of slightly less and more volume with the shape and atoms relaxed, at 0 K", "program": "dft", "known_error": "In our tests of r²SCAN on nine mostly stiff crystals without moments, the gap's dE/d ln V was on average 1.0 eV from the measured one and its dE/dP 7 meV per GPa, though a soft crystal's error per GPa can be many times that."}, "notes": ["The remaining notes are on the crystal's structure and ground state.", "r²SCAN puts Cu's and Ag's filled d levels too high, so such a compound's gap is typically 1 to 2 eV too narrow, and can close."], "caution": "Some of these results are doubtful; see the notes after them.", "values": {"gap_slope_with_pressure_meV_per_GPa": -58.8, "gap_slope_with_log_volume_eV": 3.02, "least_direct_gap_slope_with_log_volume_eV": 3.02, "hydrostatic_bulk_modulus_GPa": 51.3}, "structure": {"cell": {"a": 11.314, "b": 6.111, "c": 4.307, "beta": 101.25}, "sites": [["Ag", "4i", 0.2783, 0, 0.7938], ["Ca", "2a", 0, 0, 0], ["Pd", "2d", 0, 0.5, 0.5], ["F", "4i", 0.1857, 0, 0.2806], ["F", "8j", 0.088, 0.2749, 0.7771]], "relaxed_in": "r²SCAN", "starting_structure": "a calculated one from the Alexandria database"}, "ground_state": {"method": "r²SCAN", "program": "dft", "energy_above_hull_meV_per_atom": 72, "band_gap_eV": 1.66, "magnetic_order": "none"}, "notes_on_the_results": {"notes": ["With 2% less and more volume (steps of 0.02 in ln V), and the shape and atoms relaxed, the pressure changes by +1.09 and −0.96 GPa, which is a bulk modulus of 51.3 GPa. Each 1% of volume changes a by 0.35%, b by 0.28% and c by 0.49%, and the angles too.", "The r²SCAN gap changes by −60 meV when squeezed and by +60 meV when stretched, so dE/d ln V is 3.02 eV and dE/dP is −58.8 meV per GPa.", "The gap stays direct, so the least direct gap has nearly the same slope.", "A small strain leads to a lower energy, so the structure may be unstable, and these results are for it with its symmetry kept."]}, "run_times": {"this_property": ["r²SCAN relaxation in a fixed cell, 9 runs (10 atoms, 270 k-points): from 9 s (2 steps) to 26 s (5 steps) on 16 vCPUs, summing to 2.2 min.", "r²SCAN single point with band energies, 3 runs (10 atoms, 60 k-points, bands at 66 k-points): 11 to 12 s each on 4 vCPUs (Intel Xeon), summing to 35 s.", "Together these used 38 vCPU-minutes."]}}